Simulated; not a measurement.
{"formula": "Ca5Sb3O", "space_group": "I4/mcm", "property": "orbital make-up of the electronic states", "method": {"name": "r²SCAN+rVV10, with Löwdin's projections of the states", "program": "our DFT code", "known_error": "In our tests on 61 crystals, our DFT code and VASP agreed within 0.05 eV on a centre and 1 point on a share nine times in ten, but another choice of orbitals often changes a share by 10 to 60% of itself, and typically moves a centre by 0.1 eV, or by 0.3 for an early metal's d and 0.7 for a metal's p."}, "notes": ["Our DFT code projects the states on free atoms' orbitals, made orthogonal by Löwdin's method, and our own script averages over energy, so counts and shares are approximate.", "A shell's centre is the mean energy of the middle 80% of its filled states, over all its element's atoms, and its marks are the means around their 10% and 90% points. Its count includes its share of the bonds, so a formally empty shell has one too.", "What a shell has below the lowest energy that is counted, as in the 2s bands of N, O and F, is left out, so its count can be short.", "Energies are from the Fermi level, and states are counted down to −12 eV, or −17 for Sb 5s. A shell may have gaps between its marks, so its centre is a mean and needn't be a level. Weight in a distant band can pull a mark far out, and the centre too.", "Densities of states are of both spins, and are converged to about 5%, except beside narrow peaks and in dips. Those at the Fermi level are averaged over about 0.1 eV, so beside a steep edge they take in its tail.", "The rest of the states lies in shells that aren't named, such as most elements' outer s, or in no orbital, as between the atoms. Most metals' empty p shells aren't projected on, so their neighbours' counts and shares take in part of that weight.", "The empty d shell of Ca is projected on for the shares, and not for the counts.", "The d shell of Ca is wide enough to take in part of the neighbours' states, so its weight at the Fermi level can be too high.", "These states are calculated without spin–orbit coupling, which would split Sb 5p."], "structure": {"cell": {"a": 8.186, "c": 14.391}, "sites": [["Ca", "4c", 0, 0, 0], ["Ca", "16l", 0.1473, 0.6473, 0.153], ["Sb", "4a", 0, 0, 0.25], ["Sb", "8h", 0.3536, 0.8536, 0], ["O", "4b", 0, 0.5, 0.25]], "relaxed_in": "r²SCAN+rVV10", "starting_structure": "a calculated one from the Alexandria database"}, "values": {"filled_shells": {"Sb 5s": {"electrons_per_atom": 1.8, "centre_eV": -8.76, "lower_mark_eV": -9.5, "upper_mark_eV": -7.6}, "Sb 5p": {"electrons_per_atom": 4.8, "centre_eV": -1.87, "lower_mark_eV": -3.3, "upper_mark_eV": -0.8}, "O 2p": {"electrons_per_atom": 5.4, "centre_eV": -3.85, "lower_mark_eV": -4.1, "upper_mark_eV": -2.9}}, "states_at_the_fermi_level_per_eV_per_atom": 0.33, "mean_states_per_eV_per_atom_in_ranges_from_the_fermi_level": {"−1.5 to 0 eV": 0.44, "−0.3 to 0 eV": 0.37, "0 to 0.3 eV": 0.22, "0 to 1.5 eV": 0.081}, "shares_at_the_fermi_level_percent": {"Sb 5p": 61, "Ca 3d": 31, "Sb 5s": 2, "O 2p": 1, "the rest": 5}, "states_at_the_fermi_level_per_eV_per_atom_of_its_element": {"Ca 3d": 0.18, "Sb 5s": 0.02, "Sb 5p": 0.59, "O 2p": 0.02}}, "ground_state": {"method": "r²SCAN+rVV10", "program": "our DFT code", "energy_above_hull_meV_per_atom": 32, "magnetic_order": "none"}, "notes_on_the_results": {"notes": ["Within 1.5 eV of the Fermi level the density of states, per eV and atom and averaged over about 0.1 eV, is highest (1.09) at the lower end of that range. Unaveraged, it is under 0.002, as in a gap or a very light band, from about +0.92 to +1.27 eV."]}, "run_times": {"this_property": ["Our DFT code, r²SCAN+rVV10 single point with density of states, 2 runs (18 atoms, 5×5×5 k-mesh, 9×9×9 k-mesh for the density of states): 43 to 44 s each on 16 vCPUs (AMD EPYC).", "Of these, the runs added for the analysis of the shells (methods run: r²SCAN+rVV10) used 11 vCPU-minutes.", "Of these, the runs added for the analysis of the Fermi level (methods run: r²SCAN+rVV10) used 12 vCPU-minutes.", "A calculation may also rest on runs that weren't added for it."]}}